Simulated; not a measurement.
{"formula": "LiBH4·H2O", "space_group": "P2_1/c", "property": "Bader charges", "method": {"name": "r²SCAN+rVV10, with Bader's analysis of the density", "program": "our DFT code", "known_error": "In our tests on over 100 crystals, our DFT code's and VASP's mean charges of an element differed by 0.01 e in the median, and by about 0.3 e at most, in perchlorates, where our DFT code's match a calculation with all the electrons."}, "notes": ["Sites are numbered by element in the order of the structure's list, and are given only where an element's atoms differ by 0.05 e or more.", "A Bader charge is not an oxidation state: in a salt it's usually smaller, and in an alloy it also counts how the atoms share the space.", "Our own script averages the atoms' charges, and gives any maximum of the density on a bond between two like atoms of a non-metal or metalloid to those atoms.", "The remaining notes are on the crystal's structure and ground state.", "The gap in r²SCAN+rVV10 is typically 20 to 30% too narrow, by our tests."], "values": {"mean_charges_e": {"Li": 0.9, "H": -0.23, "B": 1.75, "O": -1.29}, "charges_of_unlike_sites_e": {"H1": -0.67, "H2": 0.62, "H3": -0.63, "H4": -0.65, "H5": -0.65, "H6": 0.62}, "mean_basin_volumes_Å3": {"Li": 3.3, "H": 8.2, "B": 3.8, "O": 18.8}}, "structure": {"cell": {"a": 5.96, "b": 6.056, "c": 9.744, "beta": 115.17}, "sites": [["Li", "4e", 0.0025, 0.0701, 0.3623], ["H", "4e", 0.0072, 0.0991, 0.8111], ["H", "4e", 0.2062, 0.2043, 0.1053], ["H", "4e", 0.2689, 0.5805, 0.6267], ["H", "4e", 0.2954, 0.7137, 0.2926], ["H", "4e", 0.3152, 0.0365, 0.3298], ["H", "4e", 0.3774, 0.0979, 0.6239], ["B", "4e", 0.2185, 0.6071, 0.7345], ["O", "4e", 0.2028, 0.139, 0.5804]], "relaxed_in": "r²SCAN+rVV10", "starting_structure": "a calculated one from the Materials Cloud three-dimensional crystals database, as copied in the data set Massive Atomic Diversity"}, "ground_state": {"method": "r²SCAN+rVV10", "program": "our DFT code", "energy_above_hull_meV_per_atom": 86, "magnetic_order": "none"}, "notes_on_the_results": {"notes": ["The basins leave out 5% of the cell, where the density is under 0.001 electrons per bohr³."]}, "run_times": {"this_property": ["Our DFT code, r²SCAN+rVV10 single point with Bader charges (36 atoms, 120 k-points): 13 s on 16 vCPUs (AMD EPYC)."]}}